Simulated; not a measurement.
{"formula": "Mg2MoPt9", "space_group": "P4/mmm", "property": "electric field gradients and quadrupole couplings", "method": {"name": "r²SCAN", "program": "dft", "known_error": "These runs use the DFT code's usual PAW data, as the ground state did."}, "notes": ["The gradients are for atoms at rest. Vzz is the tensor's principal value of largest size. A coupling is the size of eQVzz/h, for the isotope's tabulated quadrupole moment Q (Stone, IAEA, INDC(NDS)-0833, 2021). A site's number counts its element's sites in the structure's order.", "Spin–orbit coupling is left out, which can move the gradients at and beside Pt. In our tests it moved some heavy elements' by next to nothing, and Bi's in Bi₂Se₃ by over half.", "The gradients are those of the magnetic state, whose order, uneven filling of the orbitals or slight distortion can give a site a gradient or an asymmetry that the structure's symmetry forbids. Where it makes a site's atoms differ, the largest is given. An NQR line leaves out the hyperfine field of that order, which would split it."], "caution": "Some of these results are doubtful; see the notes after them.", "values": {"sites": {"Mg": {"Vzz_1e21_V_per_m2": 0.09, "asymmetry": 0.0, "isotope": "25Mg", "quadrupole_coupling_size_MHz": 0.447, "highest_NQR_line_MHz": 0.134}, "Mo": {"Vzz_1e21_V_per_m2": 0.87, "asymmetry": 0.0, "isotope": "95Mo", "quadrupole_coupling_size_MHz": 0.46, "highest_NQR_line_MHz": 0.138}, "Pt1": {"Vzz_1e21_V_per_m2": -5.63, "asymmetry": 0.0, "Vzz_axis": "along c"}, "Pt2": {"Vzz_1e21_V_per_m2": -8.09, "asymmetry": 0.14, "Vzz_axis": "at right angles to c"}, "Pt3": {"Vzz_1e21_V_per_m2": -5.59, "asymmetry": 0.0, "Vzz_axis": "along c"}, "Pt4": {"Vzz_1e21_V_per_m2": -5.38, "asymmetry": 0.04, "Vzz_axis": "at right angles to c"}}}, "structure": {"cell": {"a": 3.929, "c": 11.79}, "sites": [["Mg", "2g", 0, 0, 0.338], ["Mo", "1a", 0, 0, 0], ["Pt", "1c", 0.5, 0.5, 0], ["Pt", "2e", 0, 0.5, 0.5], ["Pt", "2h", 0.5, 0.5, 0.3329], ["Pt", "4i", 0, 0.5, 0.163]], "relaxed_in": "r²SCAN", "starting_structure": "a calculated one from the Alexandria database"}, "ground_state": {"method": "r²SCAN", "program": "dft", "energy_above_hull_meV_per_atom": 0, "magnetic_order": "ferromagnetic", "kind_of_order_is_decided_in_this_method": false}, "notes_on_the_results": {"notes": ["At Pt2, a coarser mesh of k-points changes the gradient by 7%.", "By Löwdin's projections in the DFT code, Pt1's d orbitals hold 8.91 electrons, and dxy + dx²−y² − (dxz + dyz)/2 − dz² is −0.07, with z along the axis of Vzz; Pt2's d orbitals hold 9.10 electrons, and dxy + dx²−y² − (dxz + dyz)/2 − dz² is +0.16, with z along the axis of Vzz; Pt3's d orbitals hold 9.10 electrons, and dxy + dx²−y² − (dxz + dyz)/2 − dz² is +0.16, with z along the axis of Vzz. These counts move charge from anions to cations, so they compare only between sites with like neighbours, and to about 0.03 electron. A positive imbalance makes Vzz more positive, but uneven p orbitals, which aren't counted, often outweigh it.", "The gradient at Pt1, Pt2, Pt3 and Pt4 is what is left of large parts that cancel.", "At Mg and Mo, a coarser mesh of k-points may change the gradient by up to a quarter, or by 0.04 × 10²¹ V/m² where it is small.", "We haven't compared a gradient at Pt1, Pt2, Pt3 and Pt4 with measurement, so the known error doesn't cover it.", "The remaining notes are on the crystal's structure and ground state.", "The magnetic order is undecided, since the lowest states are too close to rank with confidence. DFT often gives a metal weak moments that the real one lacks, so this one's may not be real."]}, "run_times": {"this_property": ["r²SCAN single point with electric field gradients (12 atoms, 1,014 k-points, spin-polarised): 1.9 min on 16 vCPUs (Intel Xeon).", "r²SCAN single point with electric field gradients on a coarser k-mesh as a check (12 atoms, 486 k-points, spin-polarised): 7.6 min on 4 vCPUs (Intel Xeon).", "r²SCAN single point (12 atoms, 648 k-points, spin-polarised): 43 s on 16 vCPUs (AMD EPYC).", "Together these used 72 vCPU-minutes."]}}